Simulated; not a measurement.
{"formula": "Ba4CoTa10O30", "space_group": "Imm2", "property": "magnetic ground state among collinear orders", "method": {"name": "r²SCAN+U (U = 2.3 eV on Co)", "program": "dft", "known_error": "On oxides and halides with a U in our tests, it told rightly whether a magnet has a net moment or is an antiferromagnet in 158 of 184, missed measured ordered moments by 0.3 μB on average, and gave an order to 10 of 11 that really have none. Its competing phases and elements may have used any of our builds. Put on one zero, their energies agreed within 0.13 meV per atom in nine of ten, but about one magnetic run in fifty ended in another state."}, "notes": ["The moments are spins alone, and a site's is that within a sphere whose radius is about 0.4 of its atom's shortest bond.", "A label such as O5 counts that element's sites, in the structure's order.", "The values with spin–orbit coupling rest on a further run, with no atom moved and the spins started along c. All the others leave it out.", "In our tests on oxides, the gap in r²SCAN with a U missed measured ones by 0.5 eV on average, and was about as often too wide as too narrow."], "caution": "Some of these results are doubtful; see the notes after them.", "structure": {"cell": {"a": 7.794, "b": 10.21, "c": 15.19}, "sites": [["Ba", "2a", 0, 0, 0], ["Ba", "2a", 0, 0, 0.4096], ["Ba", "2b", 0, 0.5, 0.49], ["Ba", "2b", 0, 0.5, 0.8959], ["Co", "2a", 0, 0, 0.6787], ["Ta", "4c", 0.2508, 0, 0.2005], ["Ta", "8e", 0.2489, 0.314, 0.072], ["Ta", "8e", 0.2496, 0.1838, 0.824], ["O", "2a", 0, 0, 0.1825], ["O", "2b", 0, 0.5, 0.7197], ["O", "4c", 0.2351, 0, 0.8721], ["O", "4c", 0.2848, 0, 0.5343], ["O", "4d", 0, 0.1392, 0.5711], ["O", "4d", 0, 0.1983, 0.8473], ["O", "4d", 0, 0.2957, 0.0789], ["O", "4d", 0, 0.3352, 0.3296], ["O", "8e", 0.213, 0.1343, 0.7035], ["O", "8e", 0.2316, 0.2469, 0.4541], ["O", "8e", 0.2212, 0.3691, 0.6077], ["O", "8e", 0.2299, 0.1302, 0.2965]], "relaxed_in": "r²SCAN+U (U = 2.3 eV on Co)", "starting_structure": "a calculated one from the Materials Project"}, "values": {"magnetic_order": "ferromagnetic", "kind_of_order_is_decided_in_this_method": false, "net_moment_μB_per_formula_unit": 3.0, "magnetisation_T": 0.058, "site_moments_μB": {"Co": 2.63, "O5": 0.04}, "with_spin_orbit": {"sizes_of_spin_moments_μB": {"Co": 2.63}, "net_spin_moment_μB_per_formula_unit": 3.0}, "without_it_on_the_same_k_points": {"sizes_of_spin_moments_μB": {"Co": 2.63}, "net_spin_moment_μB_per_formula_unit": 3.0}, "list_of_orders": [{"order": "spins opposed in all of the Co–Co pairs at 7.79 Å and half at 9.95 Å", "energy_meV_per_magnetic_atom": -0.1}, {"order": "spins opposed in none of the Co–Co pairs at 7.79 Å and all at 9.95 Å", "energy_meV_per_magnetic_atom": 0.0}, {"order": "spins opposed in none of the Co–Co pairs at 7.79 Å and half at 9.95 Å", "energy_meV_per_magnetic_atom": 0.0}, {"order": "parallel spins", "energy_meV_per_magnetic_atom": 0}]}, "ground_state": {"method": "r²SCAN+U", "program": "dft", "energy_above_hull_meV_per_atom": 12}, "notes_on_the_results": {"notes": ["By their coarse meshes of k-points, the list's energies can be several meV off.", "The magnetic order is undecided, since the lowest states are too close to rank with confidence. One of them has opposed spins and no net moment, and the values are for another. The spins lie 7.8 Å or more apart and hardly couple, so they would be paramagnetic at all but the lowest temperatures.", "No state is clearly lower than this one, of those found from five collinear starts. The list's distances and energies, per Co, are from rougher runs with fewer k-points, on the structure relaxed from parallel spins. With the full k-points, and relaxed only where that promised a gain, the best other state lies 0.1 meV per Co lower. That is so slight that parallel spins are shown by convention. The gap depends on the order: in r²SCAN+U and on the same k-points, another state, with opposed spins and no net moment, has a gap that is 0.07 eV wider. The list leaves out the state without moments, which lies at +3589.", "The electrons with a U may settle in several states, and this is the lowest that a search found in this cell."]}}